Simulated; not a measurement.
{"film": "Ir", "face": "Ir(100)", "precursor": "IrF6", "co_reactants": ["H2O"], "about": "A calculated cycle of thermal atomic layer deposition (ALD), in growth on one face of the film itself, so it says nothing of nucleation on another material. Its values are calculated, and use a measurement only where they say so. The precursor and the process may never have been tried, and volatility wasn't calculated. * marks an adsorbed species, (g) a gas and (s) a solid. Formulas show which atoms are joined, and no multiple bonds.", "caveat": "In rev-vdW-DF2's tests of this slab with Cl, CO and an adatom, a finer k-mesh than the energies' moved an energy of adsorption by up to 0.009 eV (0.5%), a wider cell (where the site was the same) by 0.02 eV (0.9%), and more held layers by 0.06 eV (3.3%), where the percentages are of those energies' mean size. This face is as it was cut. A real clean Ir(100) takes on a denser, nearly hexagonal top layer, which many adsorbates undo, and which wasn't calculated.", "series": ["Thermal ALD on Ir(100) with H2O, in which the metal's precursor changes", "Thermal ALD on Ir(100) from IrF6, in which the co-reactant changes", "Thermal ALD from IrF6 and H2O, in which the film or its face changes"], "conditions": "IrF6 at 10 Pa for 2 s, then H2O at 100 Pa for 10 s, each followed by 5 s in vacuum.", "method": {"slab": "The slab was cut from the crystal at rev-vdW-DF2's lattice (a = 3.859 Å), and is 7.7 Å thick, with its lowest 60% of atoms held. In rev-vdW-DF2 its surface energy is 22% above that of the lowest face that was tried, (111).", "dft": "Plane-wave PAW DFT in our DFT code. Each adsorbed fragment and each step was calculated alone on a slab about 11 to 14 Å wide. Learned potentials proposed poses and paths, and rev-vdW-DF2 gave the structures and the adsorbates' harmonic vibrations. r²SCAN+rVV10, optB88-vdW and RPBE are single points on those. optB88-vdW is close kin to rev-vdW-DF2, so their agreement shows little. RPBE has no dispersion, and can leave a molecule unbound on those structures, which acts as a false barrier to its landing, so its kinetics means little for bulky precursors.", "network": "The steps were listed by rule: the loss of each ligand, the scissions of small fragments, chosen transfers of H and of ligands, and the ways to volatile products. A step outside that list may be faster. A metal complex or silane that any of our cycles doses is taken only in the pose in which it lands, even where a step makes it on the face. Some have a form that is lower by 0.2 to about 2 eV, so such a step can be far too slow.", "rates": "Harmonic transition-state theory, on the adsorbates' own modes less a saddle's lowest, with those under 50 cm⁻¹ raised to that, and ideal gases with their full entropy. There's no tunnelling, and equivalent paths count once. Diffusion and a molecule's landing in its adsorbed state are assumed to have no barrier. An atom joins or leaves a solid, with no barrier, as a bare adatom. On a flat face a lone one usually lies well above the solid, so the last ligand may leave more easily at a real step or island. A metal atom can also do so with one of the face's O, as at a kink, and in a further run with one halogen. Either can give etching, which may or may not be real. Where DFT's layers of a compound film's own elements, or of Al or Zn, gather into islands, atoms also pass straight between those and the solids, which can speed etching as well as growth, though a step's values are a lone adatom's. Other atoms first have to leave theirs.", "simulation": "Our own mean-field rate equations, with 15 sites a nm² and nothing fitted to measurements, ran from the clean face for up to 100 cycles. Residues can go on building up for thousands, so even a growth that isn't marked as still changing may later fall, or stop. By-products never return, one with a metal, Si or B but no C or H leaves no faster than its vapour pressure in that functional allows (where it isn't also a reactant, and the calculated solids and 100 Pa of O2 can make it up; RPBE's is often many powers of ten above the others', and can give false etching), and the face keeps its structure. In a cycle, residues stay on top and block the face, and a solid that their chemical potentials favour is only noted. The precursor was also run by itself, on the steps that all its cycles on this face share, and once more with its metal's carbides, nitrides, oxides and phosphides free to grow and one atomic layer of the film within reach. Any carbon of its own can also become graphite, with no barrier, in a third such run, and in no other. In those three its own O, and its N except on a nitride, are crowded as its other fragments are. No other solid has a surface of its own, so the model can miss the growth of an oxide that ends a real window. The cycles ended sooner only where they repeated exactly, or were very slow to integrate. Any others are marked as still changing if their deposit varied by over 5% plus 0.005 atoms a nm² in the last 30, unless they swing. A swing's mean can depend on the time steps. Bare foreign adatoms that are under 1e-20 a site name no solid, unless the face also holds islands of them, or bare carbon chains.", "crowding": "A fragment's binding weakens as in DFT's layers of it, or of one with the same two or more atoms other than H, and steeply beyond the densest, which a small cell can make too sharp for a large ligand. Any other, and NH3, is raised by the layer's spreading pressure times its van der Waals footprint, and if it's volatile by at most its binding. Any attraction in DFT's layers is left out, unless single atoms gather into islands. A gas with a calculated vapour pressure counts as volatile above 1e-4 Pa, a sharp switch that can itself start or stop the growth. Only this cycle's own layers lend their curves, so another cycle on this face may crowd the same fragment differently. A molecule that may lie on top of the layer takes almost no room, so one that evaporates slowly can pile up past a layer. A metal complex's saddle is raised as its reactants are, and any other by the mean of its two sides. There are no hydrogen bonds between unlike species, so NH3 and H2O are hindered too much. In 5678 of our rev-vdW-DF2 calculations of a fragment or a saddle in a layer of another, made after this rule was chosen, the mean rise was 0.52 eV, and 0.80 eV by this rule, whose mean error was 0.50 eV (77% of the rises' mean size). 40% of those layers were of O, CO, Cl or F, and 75% on pure metals. A full layer can jam, since a step's products need their whole size in it, which can give a false lack of growth. Growth can be very sensitive to those sizes: making one residue 7% smaller cut one cycle's a hundredfold, and giving fragments that differ only in H their own sizes, in place of one, moved some onsets by over 200 K, in several functionals alike. The model also assumes that H crowds only H, that bare metal atoms crowd only each other, that a co-reactant's own O, N, halogen, Si, B, Al or Zn species crowd only each other (but for O beside a halide or oxide precursor), and that all the rest crowd each other. In DFT's layers those groups do crowd each other. The assumption stands in for a real layer's defects and for reactions on top of it, so the groups' amounts can add up to more than a real face holds. One further run has a single group."}, "checks_against_measurements": ["This model missed our pass mark against published processes (70% of each outcome right, and temperatures within 50 K, better than guessing their median and 75% in order). So did an earlier version, whose cases guided its changes. It ran at its own doses, on flat faces, and is fitted to no case, but wasn't built blind to any. Growth counted, self-limited or not, at any temperature that the paper tried, unless one foreign solid stayed favoured. The figures are rev-vdW-DF2's. Its new cases are too few for a pass. Of 6 processes that grew the metal, it grew it in 3, but all of those are just old cases with one more dose. In 6 that grew an oxide or a nitride, it grew no metal, but nothing else either. For 7 precursors, its temperatures of decomposition were a mean 219 K from the published ones (42% of the absolute temperature; +162 K with its sign), or 120 K (23%; +40 K) if their carbon can become graphite, against 85 K for guessing their median. Many of the published ones are only upper bounds, and one is disputed. On the old cases, which are no test of the changes, it grew the metal in 19 of the 24 that did (RPBE in 4, and rev-vdW-DF2 in 2 if every adsorbate crowds every other), and wrongly in 3 of the 11 that didn't. It was off by 78 K (16%; +58 K) in 18 lowest reported temperatures of growth, against 47 K for guessing, and by 267 K (50%; +255 K) in 8 of decomposition, or 126 K (24%; +37 K) with graphite, against 86 K. Temperatures outside 50 to 650 °C count as those ends, and without graphite 9 of the 15 precursors didn't decompose below 650 °C. Most of the processes that grew the metal burn the ligands of Ru, Rh or Ir, and none confirms the model's growth from a chloride, or of a silicide or an aluminide.", "The model also missed our pass mark on published processes for Co, Cu, Ni, Pt, W and four nitrides, with no silicide or aluminide among them. They were listed beforehand, but the model was then changed after runs on closely related cycles, and a few weren't calculated. In rev-vdW-DF2 it grew the metal in 13 of 15 that did (7 if every adsorbate crowds every other, and 4 in RPBE), though two of those were only a Cu precursor's own decomposition. The count stayed at 13 until more of nitrogen's steps were added, which made it 14, but that came after these results had been seen, so the gain is no test. It grew the metal in just 2 of 12 more that had been set aside as poorer tests. It grew a conducting nitride in 2 of 10 that did, and only from 450 °C. Of 28 that gave an oxide, another nitride or nothing, it wrongly grew the conductor in 11 (4 with that crowding), and nothing in 14. With O₂ or O₃ as the only co-reactant, all 12 processes of Co, Cu, Ni and W really gave oxides, but it gave the metal in 7. It was off by a mean 122 K (23% of the absolute temperature; +89 K with its sign) in 11 lowest reported temperatures of growth, most of all on the nitrides, against 79 K for guessing their median. In 11 temperatures of decomposition, many only bounds and none on Cu or Ni, it was off by 264 K (51%; +264 K), or 135 K (26%; +84 K) with graphite, against 66 K. Those figures count as 650 °C the 2 that didn't grow below that, and the 7 that didn't decompose (1 with graphite).", "Against the tabulated enthalpies of 26 whole reactions of 12 precursors (halides, carbonyls and RuO₄), for each molecule of precursor, the mean absolute error was 1.57 eV (47% of the mean size) in rev-vdW-DF2, 1.59 (47%) in r²SCAN+rVV10, 1.94 (57%) in optB88-vdW and 1.76 (52%) in RPBE. Every one was too far uphill in every method, so the methods' spread doesn't show this error. VASP repeated three of them in all but RPBE, and was a further 0.05 to 0.36 eV uphill (2% to 13% of the error). In rev-vdW-DF2, 93 differences between them of over 0.3 eV (5.1 on average) were 15% off, and 95% had the right sign. So rev-vdW-DF2 missed our pass mark (0.5 eV and 15%). For 3 that burn two precursors' ligands, the mean absolute error was 5.53 eV (8.9% of the mean size) in rev-vdW-DF2, 4.46 (7.1%) in r²SCAN+rVV10, 5.67 (9.1%) in optB88-vdW and 4.88 (7.8%) in RPBE. So rev-vdW-DF2 missed our pass mark (the same).", "Against 15 barriers of small molecules on Ru, Rh, Ir and NiAl, derived from measurements (three are those of functionals that match molecular beams, one of them RPBE), the mean absolute error was 0.41 eV (46% of the mean size) in rev-vdW-DF2, 0.50 (55%) in r²SCAN+rVV10, 0.35 (39%) in optB88-vdW and 0.16 (18%) in RPBE. On average rev-vdW-DF2 put the 7 from the gas 0.56 eV (77%) too low, the 5 splittings on the surface 0.29 eV (31%) too low and the 3 recombinations 0.28 eV (22%) too high. In rev-vdW-DF2, 29 differences between them of over 0.2 eV (0.87 on average) were 58% off, and 86% had the right sign. So rev-vdW-DF2 missed our pass mark (0.2 eV and 25%, with differences under 50% off and 85% right in sign). RPBE met it. Trends between faces are barely tested. No measured case had a halogen, a precursor or a large ligand, or was on Mo or a silicide.", "Against 9 binding energies of H, O and small molecules on Ru, Rh and Ir, derived from measurements, the mean absolute error was 0.33 eV (29% of the mean size) in rev-vdW-DF2, 0.49 (43%) in r²SCAN+rVV10, 0.33 (29%) in optB88-vdW and 0.29 (25%) in RPBE. In rev-vdW-DF2, all of them were too strong. RPBE's error is mostly that of NH₃ and two alkanes, which it binds too weakly or not at all. In rev-vdW-DF2, 7 differences between them of over 0.2 eV (0.61 on average) were 25% off, and 100% had the right sign. So rev-vdW-DF2 missed our pass mark (0.2 eV and 25%, with differences under 50% off and 85% right in sign). Trends between faces are barely tested. No measured case had a halogen, a precursor or a large ligand, or was on Mo or a compound."], "this_network": {"fragments": 16, "steps": {"with a saddle": 14, "with no saddle on their lowest proposed path": 1, "dropped, since a fragment of theirs falls apart by itself": 2, "left out for want of a value": 1}, "layers": 4, "left_out": ["IrF6* + H* → IrF5* + HF*"]}, "how_steps_are_given": "Each functional's list is the reaction energy and the barrier (electronic, in eV), and log10 of the rate constant per second at 200, 300 and 400 °C. All are for the bare face, and count from reactants that lie apart, so crowding changes them. A rate is the constant times each reactant's coverage, and a landing's is for one site at its dose's pressure. The bonds and the prefactor are rev-vdW-DF2's, and the prefactor goes with the electronic barrier at 300 °C. The lists of fastest steps rank only scissions, chosen transfers and desorption, and not additions or most other reverse steps, which may be faster.", "cycle": {"simulation": "rev-vdW-DF2's at 400 °C", "outcome": "etching", "route": "A closed route for one unit of film, which doesn't run at any useful rate. It's pieced together from the commonest steps in any of that simulation's cycles, with a preference for taking up a co-reactant and for ordinary by-products.", "net": {"reaction": "IrF6(g) + 3 H2O(g) → Ir(s) + 3/2 O2(g) + 6 HF(g)", "electronic energy, and free energy at 200, 300 and 400 °C with each gas at 1 bar, in eV": {"rev-vdW-DF2": [1.29, -1.23, -1.71, -2.2], "r²SCAN+rVV10": [1.55, -0.97, -1.45, -1.93], "optB88-vdW": [1.56, -0.95, -1.43, -1.92], "RPBE": [1.12, -1.4, -1.88, -2.36]}, "agreement": "The functionals agree on the sign at 300 °C, where they differ by up to 0.45 eV, or 28% of its mean size.", "by_other_methods": {"about": "Enthalpy at 298 K, partly from measurement. The gases and the solid's free atoms are in each method, in Gaussians, with rev-vdW-DF2's vibrations. The atoms condense by their elements' measured enthalpies of sublimation (CRC Handbook, 2000), and a compound forms from its elements in rev-vdW-DF2. It has no spin–orbit coupling, whose lowering of a heavy atom would put deposition further downhill. No rate or simulation uses it. Against the tabulated enthalpies of 12 reductions of gaseous halides and oxides by H₂, the mean absolute error was 0.46 eV (20% of the mean size) in ωB97M-V, 0.55 (23%) in ωB97M(2) and 0.35 (15%) in CCSD(T). So ωB97M-V missed our pass mark (0.5 eV and 15%). On the 26 reactions by which the slabs' methods were checked, the mean absolute error was 0.72 eV (21% of the mean size) in ωB97M-V, 0.85 (25%) in ωB97M(2) and 0.32 (9.4%) in CCSD(T). On the 3 that burn ligands, the mean absolute error was 1.68 eV (2.7% of the mean size) in ωB97M-V, 1.68 (2.7%) in ωB97M(2) and 0.32 (2.1%) in CCSD(T) (on the 1 that gave a value). No scored case had Rh or Ir.", "enthalpy_at_25_°C_eV": {"CCSD(T)": -0.34, "ωB97M-V": -0.05, "ωB97M(2)": 0.32}}}, "doses": [{"dose": "IrF6", "sum": "IrF6(g) + 3 O* → Ir(s) + 3/2 O2(g) + 6 F*", "steps": [{"step": "IrF6(g) → IrF6*", "rev-vdW-DF2": [-2.39, 0.0, 3.7, 3.6, 3.6], "r²SCAN+rVV10": [-2.87, 0.0, 3.7, 3.6, 3.6], "optB88-vdW": [-2.58, 0.0, 3.7, 3.6, 3.6], "RPBE": [-1.04, 0.0, 3.7, 3.6, 3.6]}, {"step": "IrF6* → IrF5* + F*", "rev-vdW-DF2": [-1.43, 0.07, 12.2, 12.3, 12.4], "r²SCAN+rVV10": [-1.65, 0.1, 11.9, 12.0, 12.2], "optB88-vdW": [-1.35, 0.07, 12.2, 12.3, 12.4], "RPBE": [-1.24, 0.04, 12.5, 12.5, 12.6], "bonds_at_the_saddle": "Ir–F 2.50 Å", "log10_prefactor": 12.9}, {"step": "IrF5* → IrF4* + F*", "rev-vdW-DF2": [-0.4, 0.45, 8.5, 9.3, 9.9], "r²SCAN+rVV10": [-0.47, 0.59, 7.0, 8.1, 8.9], "optB88-vdW": [-0.51, 0.36, 9.5, 10.1, 10.6], "RPBE": [-0.29, 0.39, 9.1, 9.8, 10.3], "bonds_at_the_saddle": "Ir–F 2.64 Å", "log10_prefactor": 13.3}, {"step": "IrF4* → IrF3* + F*", "rev-vdW-DF2": [-0.75, 0.26, 10.3, 10.8, 11.2], "r²SCAN+rVV10": [-0.73, 0.4, 8.9, 9.7, 10.2], "optB88-vdW": [-0.62, 0.35, 9.4, 10.1, 10.5], "RPBE": [-0.85, 0.17, 11.4, 11.7, 11.9], "bonds_at_the_saddle": "Ir–F 2.15 Å", "log10_prefactor": 13.1}, {"step": "IrF3* → IrF2* + F*", "note": "In DFT further bonds parted beyond its top.", "rev-vdW-DF2": [-0.53, 9.7, 10.4, 10.8], "r²SCAN+rVV10": [-0.45, 0.48, 8.6, 9.5, 10.1], "optB88-vdW": [-0.54, 9.7, 10.4, 10.9], "RPBE": [-0.62, 0.35, 10.0, 10.6, 11.0], "bonds_at_the_saddle": "Ir–F 2.45 Å", "log10_prefactor": 13.7}, {"step": "IrF2* → IrF* + F*", "rev-vdW-DF2": [-0.67, 0.12, 11.1, 11.3, 11.5], "r²SCAN+rVV10": [-0.83, 0.1, 11.4, 11.5, 11.7], "optB88-vdW": [-0.67, 0.12, 11.1, 11.3, 11.5], "RPBE": [-0.55, 0.15, 10.8, 11.1, 11.3], "bonds_at_the_saddle": "Ir–F 2.03 Å", "log10_prefactor": 12.4}, {"step": "IrF* → Ir* + F*", "rev-vdW-DF2": [1.03, 1.42, -2.4, 0.2, 2.1], "r²SCAN+rVV10": [0.99, 1.44, -2.6, 0.1, 2.0], "optB88-vdW": [0.97, 1.36, -1.8, 0.7, 2.5], "RPBE": [1.21, 1.56, -3.8, -1.0, 1.1], "bonds_at_the_saddle": "Ir–F 2.73 Å", "log10_prefactor": 12.7}, {"step": "2 O* → O2*, with no saddle by assumption", "times": "3/2", "note": "Many starts of O2* fell apart as they relaxed on the learned potential PET-MAD, so the simulation lets it split and rejoin with no saddle, beside any path that has one. DFT didn't test that.", "reaction_energy_eV": {"rev-vdW-DF2": 2.23, "r²SCAN+rVV10": 2.42, "optB88-vdW": 2.26, "RPBE": 2.06}}, {"step": "O2* → O2(g)", "times": "3/2", "rev-vdW-DF2": [2.0, 2.0, -4.0, -0.4, 2.1], "r²SCAN+rVV10": [1.94, 1.94, -3.5, 0.0, 2.5], "optB88-vdW": [2.02, 2.02, -4.3, -0.6, 1.9], "RPBE": [1.32, 1.32, 3.2, 5.5, 7.1], "log10_prefactor": 17.1}, {"step": "Ir* → Ir(s)", "reaction_energy_eV": {"rev-vdW-DF2": -0.85, "r²SCAN+rVV10": -0.91, "optB88-vdW": -0.74, "RPBE": -0.7}}]}, {"dose": "H2O", "sum": "3 H2O(g) + 6 F* → 6 HF(g) + 3 O*", "steps": [{"step": "H2O(g) → H2O*", "times": "3", "rev-vdW-DF2": [-0.56, 0.0, 5.3, 5.2, 5.2], "r²SCAN+rVV10": [-0.72, 0.0, 5.3, 5.2, 5.2], "optB88-vdW": [-0.56, 0.0, 5.3, 5.2, 5.2], "RPBE": [-0.14, 0.0, 4.3, 4.3, 4.3]}, {"step": "H2O* + O* → 2 OH*", "times": "3", "rev-vdW-DF2": [-0.47, 0.0, 13.0, 13.1, 13.1], "r²SCAN+rVV10": [-0.59, 0.0, 13.0, 13.1, 13.1], "optB88-vdW": [-0.47, 0.0, 13.0, 13.1, 13.0], "RPBE": [-0.35, 0.0, 12.8, 12.4, 12.2], "bonds_at_the_saddle": "O–H 1.22 Å, H–O 1.22 Å", "log10_prefactor": 13.1}, {"step": "OH* + F* → HF* + O*", "times": "6", "note": "Its lowest proposed path had no saddle. Any further barrier is the height of a pose on that path over the lowest one.", "rev-vdW-DF2": [0.49, 0.49, 10.2, 11.0, 11.6], "r²SCAN+rVV10": [0.72, 0.72, 7.2, 8.5, 9.5], "optB88-vdW": [0.51, 0.51, 10.1, 10.9, 11.5], "RPBE": [0.22, 0.22, 13.0, 13.1, 13.1], "log10_prefactor": 15.3}, {"step": "HF* → HF(g)", "times": "6", "rev-vdW-DF2": [0.18, 0.18, 11.1, 11.3, 11.4], "r²SCAN+rVV10": [0.25, 0.25, 10.4, 10.7, 10.9], "optB88-vdW": [0.2, 0.2, 10.9, 11.1, 11.3], "RPBE": [0.04, 0.04, 12.6, 12.5, 12.5], "log10_prefactor": 12.9}]}]}, "competing_reactions": {"fastest_steps_of_each_reactant_and_ligand": {"IrF6*": [{"step": "IrF6* → IrF5* + F*", "values": "as above"}, {"step": "IrF6* → IrF6(g)", "rev-vdW-DF2": [2.39, 2.39, -8.7, -4.4, -1.4], "r²SCAN+rVV10": [2.87, 2.87, -13.8, -8.6, -5.0], "optB88-vdW": [2.58, 2.58, -10.7, -6.1, -2.8], "RPBE": [1.04, 1.04, 5.7, 7.5, 8.7], "log10_prefactor": 16.6}], "H2O*": [{"step": "H2O* + O* → 2 OH*", "values": "as above"}, {"step": "H2O* + F* → HF* + OH*", "rev-vdW-DF2": [0.02, 0.02, 13.0, 13.0, 12.7], "r²SCAN+rVV10": [0.14, 0.14, 13.0, 12.7, 12.4], "optB88-vdW": [0.04, 0.04, 13.0, 12.8, 12.5], "RPBE": [-0.12, 0.0, 12.3, 12.0, 11.8], "bonds_at_the_saddle": "O–H 1.11 Å, H–F 1.27 Å", "log10_prefactor": 13.1}, {"step": "H2O* → H2O(g)", "rev-vdW-DF2": [0.56, 0.56, 9.5, 10.3, 10.9], "r²SCAN+rVV10": [0.72, 0.72, 7.8, 9.0, 9.7], "optB88-vdW": [0.56, 0.56, 9.5, 10.3, 10.9], "RPBE": [0.14, 0.14, 13.0, 13.1, 13.1], "log10_prefactor": 15.3}]}, "the_precursor_alone": {"about": "One dose and purge of the precursor on the clean face at 400 °C, in rev-vdW-DF2's simulation.", "gases_given_off_less_taken_up_per_nm2": {"IrF4(g)": 8.5, "IrF6(g)": -7.2, "IrF5(g)": 0.0093}, "left_on_each_nm2": {"F*": 6.5, "IrF*": 2.6, "IrF2*": 0.22}, "one_of_its_routes": "IrF6(g) → IrF4(g) + 2 F*", "steps": [{"step": "IrF6(g) → IrF6*", "values": "as above"}, {"step": "IrF6* → IrF5* + F*", "values": "as above"}, {"step": "IrF5* → IrF4* + F*", "values": "as above"}, {"step": "IrF4* → IrF4(g)", "rev-vdW-DF2": [3.02, 3.02, -14.1, -8.7, -4.9], "r²SCAN+rVV10": [3.37, 3.37, -17.9, -11.8, -7.5], "optB88-vdW": [3.15, 3.15, -15.5, -9.8, -5.8], "RPBE": [1.59, 1.59, 1.0, 3.9, 5.8], "log10_prefactor": 17.9}]}, "by_thermodynamics": {"about": "Each reactant's most favourable overall reaction by itself or with the film, whatever its rate, among the calculated solids and this network's gases, by rev-vdW-DF2's free energy at 300 °C.", "IrF6": "none", "H2O": "none"}, "decomposition_in_the_gas": {"method": "Single points in Gaussian bases in our DFT code, on PBE0-D3(BJ) structures, for the single steps that a search with the learned potential OrbMol-v2 found likeliest. Saddles have transition-state theory's rates, and bonds that break without one a ceiling, from rejoining at every collision. The rates are for 10 Pa of the vapour in 100 Pa of N2, and are forward ones alone, so less is lost where the products rejoin. Surfaces, chains and routes of several steps aren't counted, and can be far faster. Against 5 measured rates of silanes' and aluminium alkyls' eliminations at high pressure, the rates were off by a mean factor of 18.1 in ωB97M-V, 19.8 in PBE0-D3(BJ) and 86.0 in r²SCAN-D4. As free-energy barriers, in ωB97M-V, 8 differences between them of over 0.2 eV (0.68 on average) were 29% off, and 100% had the right sign. So ωB97M-V missed our pass mark (tenfold, with differences under 50% off and 85% right in sign). No transition metal's rate was checked, nor the slowing at low pressure. These rates aren't in the simulation.", "IrF6": {"fastest_at_400_°C": "IrF6 → IrF5 + F", "log10 of a ceiling on the calculated channels' forward rate per second at 200, 300 and 400 °C": {"ωB97M-V": [-12.5, -7.4, -4.0], "PBE0-D3(BJ)": [-14.9, -9.2, -5.4], "r²SCAN-D4": [-21.1, -14.2, -9.4], "ωB97M(2)": [-13.8, -8.3, -4.7], "CCSD(T)": [-13.4, -8.0, -4.5]}}, "H2O": {"fastest_at_400_°C": "H2O → OH + H", "log10 of a ceiling on the calculated channels' forward rate per second at 200, 300 and 400 °C": {"ωB97M-V": [-45.4, -36.0, -29.4], "PBE0-D3(BJ)": [-44.1, -35.0, -28.5], "r²SCAN-D4": [-44.1, -34.9, -28.5], "ωB97M(2)": [-45.7, -36.3, -29.6], "CCSD(T)": [-45.7, -36.3, -29.6]}}}}, "simulated_growth": {"about": "Simulated every 25 °C. Growth is the metal's atoms a nm² in the last cycle, and counts from 0.15. It's unlimited, as in chemical vapour deposition, if it's over 30 or if a dose of the precursor by itself still deposits over a quarter as much after 200 to 1,900 s of it, on the shared steps, which lack any traps or routes that this cycle's add. That deposit may then still be changing, by tenfold or more. What one reactant deposits otherwise is named at about that share, and etching is a net loss of the metal. Such rates assume an endless supply of gas. Self-limited growth needn't be saturated, since the cycle may clear the residues that stop a reactant by itself. A window is where growth is self-limited, the metal's share of the deposit is within 9 at.% of the film's, the precursor doesn't go on depositing with its residues, and no foreign solid is named. One is named only if it's favoured at the end of every dose (in unlimited growth, of the precursor's), among the elements and the incomplete set of compounds, nearly all binary, that were calculated. The face also has to hold over one atom a nm² of each of its foreign elements, even if only in whole ligands, so a solid may be favoured within a window too. Of several, the one that gains most for each of its atoms is named, though another may be more stable. All four functionals put every checked deposition from a halide, a carbonyl or RuO4 too far uphill, by about half of its enthalpy's mean size, so a lack of growth, or etching, may be false even where they agree.", "rev-vdW-DF2": {"outcomes": {"50 to 250 °C": "no growth of Ir, with solid IrO2 favoured", "275 °C": "no growth of Ir", "300 to 650 °C": "etching"}, "°C": [100, 150, 200, 250, 300, 350, 400], "Ir in a cycle": [0, 0, 0, 0, -0.33, -0.63, -1.1], "Ir from the precursor alone": [0, 0, 0, 0, 0, -2.0, -3.8], "at_275_°C_where_the_cycles_give_no_growth": {"left_on_each_nm2": {"O*": 11}}}, "r²SCAN+rVV10": {"outcomes": {"50 to 275 °C": "no growth of Ir, with solid IrO2 favoured", "300 to 400 °C": "no growth of Ir", "425 to 650 °C": "etching"}, "°C": [100, 150, 200, 250, 300, 350, 400], "Ir in a cycle": [0, 0, 0, 0, 0, 0, 0], "Ir from the precursor alone": [0, 0, 0, 0, 0, 0, 0], "at_400_°C_where_the_cycles_give_no_growth": {"left_on_each_nm2": {"O*": 7.7}}}, "optB88-vdW": {"outcomes": {"50 to 250 °C": "no growth of Ir, with solid IrO2 favoured", "275 to 300 °C": "etching, with solid IrO2 favoured", "325 to 650 °C": "etching"}, "°C": [100, 150, 200, 250, 300, 350, 400], "Ir in a cycle": [0, 0, 0, 0, -0.81, -1.1, -1.6], "Ir from the precursor alone": [0, 0, 0, 0, 0, -4.0, -5.4], "at_250_°C_where_the_cycles_give_no_growth": {"left_on_each_nm2": {"O*": 12}}}, "RPBE": {"outcomes": {"50 to 175 °C": "no growth of Ir", "200 to 650 °C": "etching"}, "°C": [100, 150, 200, 250, 300, 350, 400], "Ir in a cycle": [0, 0, -0.47, -18, -11, -9.7, -11], "Ir from the precursor alone": [0, -2.6, -12, -21, -12, -11, -12], "still_changing_in_the_last_cycle": "225 °C", "at_175_°C_where_the_cycles_give_no_growth": {"left_on_each_nm2": {"O*": 7.6}}}, "rev-vdW-DF2, if every adsorbate crowds every other": {"50 to 250 °C": "no growth of Ir, with solid IrO2 favoured", "275 °C": "no growth of Ir", "300 to 650 °C": "etching"}, "rev-vdW-DF2, if a metal atom can join or leave the film with one halogen, as at a kink": {"50 to 200 °C": "no growth of Ir, with solid IrO2 favoured", "225 to 275 °C": "etching, with solid IrO2 favoured", "300 to 650 °C": "etching"}}, "one_simulated_cycle": {"about": "Cycle 3 of rev-vdW-DF2's simulation at 400 °C, on each nm². Only the largest amounts are given.", "doses": [{"dose": "IrF6", "gases_given_off_less_taken_up": {"IrF4(g)": 8.0, "IrF6(g)": -6.9, "O2(g)": 3.8, "IrF5(g)": 0.017}, "left_after_its_purge": {"F*": 6.5, "IrF*": 2.6, "IrF2*": 0.22}}, {"dose": "H2O", "gases_given_off_less_taken_up": {"HF(g)": 9.6, "H2O(g)": -7.9, "H2(g)": 3.1, "O2(g)": 0.11}, "left_after_its_purge": {"O*": 7.7}}]}, "simulated_window_up_to_400_°C": {"rev-vdW-DF2": "none", "r²SCAN+rVV10": "none", "optB88-vdW": "none", "RPBE": "none", "agreement": "No functional has one.", "rev-vdW-DF2, if every adsorbate crowds every other": "none", "rev-vdW-DF2, if the steps whose tops weren't found have no barrier": "none", "rev-vdW-DF2, if a metal atom can join or leave the film with one halogen, as at a kink": "none"}}